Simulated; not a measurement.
{"formula": "LiNbO3", "space_group": "R-3", "property": "surface energy and band edges", "of": {"face": "(1 0 -1 4)", "termination": "O, with 2 O at 0.70 Å beneath it as cut"}, "method": {"name": "r²SCAN on a slab, with HSE06 for the band edges that are marked so", "program": "dft", "known_error": "In our tests on ten faces, ionisation energies were on average 0.4 eV off in HSE06 and 0.8 in r²SCAN, and up to 1.1 and 1.7 too low (MgO), and seven faces' affinities 0.3 and 0.4 eV off on average, and up to 0.9 and 1.2; the surface energy is untested."}, "notes": ["The band edges are the crystal's own, and leave out the face's states in the gap.", "The cut breaks 15.0 Li–O (2.14 to 2.25 Å) and 5.0 Nb–O (2.13 Å) bonds per nm², for the two new faces together.", "The slab is bare and stoichiometric. A learned potential (PET-OMat) chose its cut and starting positions, from which r²SCAN relaxed it, with its middle held. A reconstruction may have been missed.", "The remaining notes are on the crystal's structure and ground state.", "A real form can lie above another if it is made at high pressure or temperature. DFT can also misrank two forms, as r²SCAN puts rutile above anatase, and hcp Co above bcc.", "In a wide-gap oxide of Ti, V, Nb, Ta, Mo or W, the gap in r²SCAN is typically 0 to 15% below the measured edge of absorption, by our tests."], "values": {"surface_energy_J_per_m2": 0.58, "ionisation_energy_eV": 7.89, "electron_affinity_eV": 3.46, "ionisation_energy_hse06_eV": 8.65, "electron_affinity_hse06_eV": 3.15, "gap_at_face_eV": 4.21, "filled_surface_states_above_valence_top_eV": 0.21, "tensile_surface_stress_averaged_over_directions_N_per_m": 0.6, "outer_atoms_move_out_from_slab_middle_A": {"O": -0.06}}, "measured": ["Measured on LiNbO3 (R3c): electron affinity 1.5 eV."], "structure": {"cell": {"a": 5.209, "c": 14.218}, "sites": [["Li", "6c", 0, 0, 0.1432], ["Nb", "6c", 0, 0, 0.3562], ["O", "18f", 0.0289, 0.3173, 0.2556]], "relaxed_in": "r²SCAN", "starting_structure": "a measured one from the Crystallography Open Database", "slab": {"atoms": 60, "thickness_A": 16.8, "surface_cell": {"a": 5.21, "b": 7.66, "gamma": 90.0}}}, "ground_state": {"method": "r²SCAN", "program": "dft", "energy_above_hull_meV_per_atom": 31, "magnetic_order": "none"}, "notes_on_the_results": {"notes": ["The remaining notes are on the crystal's structure and ground state.", "The crystal lies 31 meV per atom above another structure of this formula, a measured one (COD 2101175) in space group R3c."]}, "run_times": {"this_property": ["The learned potential PET-OMat, first guess at the structure, which DFT may not use (10 atoms): 11 s on 4 vCPUs (AMD EPYC).", "The learned potential PET-OMat, screening and relaxations of candidate slabs, 3 runs (at most 128 atoms): from 81 s (1 face) to 9.2 min (15 faces) on 16 vCPUs, summing to 13 min.", "r²SCAN relaxation in a fixed cell, 6 runs (cell with vacuum): from 7 s (30 atoms, 16 k-points, 5 steps) to 40 s (90 atoms, 8 k-points, 6 steps) on 16 vCPUs (AMD EPYC), summing to 1.9 min.", "r²SCAN single point, 6 runs: from 6 s (10 atoms, 108 k-points) to 15 s (40 atoms, 6 k-points, cell with vacuum) on 4 vCPUs (AMD EPYC), summing to 52 s.", "r²SCAN single point, 6 runs (cell with vacuum): from 7 s (50 atoms, 16 k-points) to 23 s (90 atoms, 8 k-points) on 16 vCPUs (AMD EPYC), summing to 77 s.", "r²SCAN single point with band energies, 3 runs (cell with vacuum): from 13 s (50 atoms, 16 k-points, bands at 14 k-points) to 55 s (90 atoms, 8 k-points, bands at 22 k-points) on 16 vCPUs (AMD EPYC), summing to 1.8 min.", "r²SCAN single point with band energies (10 atoms, 4×4×4 k-mesh, bands at 1 k-point): 4 s on 4 vCPUs (AMD EPYC).", "HSE06 single point with band energies (10 atoms, 4×4×4 k-mesh, bands at 3 k-points): 8 s on 16 vCPUs (AMD EPYC).", "HSE06 single point, 3 runs (cell with vacuum): from 55 s (30 atoms, 9 k-points) to 22 min (60 atoms, 6 k-points) on 16 vCPUs (AMD EPYC), summing to 27 min.", "Together these used 12 vCPU-hours.", "These runs were for 3 cuts of its faces together."]}}